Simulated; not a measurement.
{"formula": "YbNp(PO4)2", "space_group": "C2", "property": "band gap", "method": {"name": "HSE06, without phonons or spin–orbit coupling", "program": "dft", "known_error": "We have no test on such magnets, and in our tests on four magnetic dioxides of actinides HSE06 missed the measured gap by 0.3 eV on average."}, "notes": ["The least direct gap is taken within one spin.", "HSE06's band edges were sought on its k-mesh, at points where the ground state's bands lie at or near their edges, and where its own levels pointed to a narrower gap. So a place that symmetry doesn't fix is usually taken from those bands, and is only rough.", "HSE06 with spin–orbit coupling isn't set up here for magnets.", "Spin–orbit coupling, which is left out, splits a partly filled f shell, and may change this gap markedly.", "Coordinates of k are in the reciprocal axes of the conventional cell.", "The remaining notes are on the crystal's structure and ground state.", "r²SCAN binds trivalent Yb too weakly, by about 0.6 eV for each Yb atom beyond its usual error, and divalent YbCl₂ by 0.4, in our tests against measurement. It also puts Yb's filled 4f levels too high, which narrows the gap of a compound of divalent Yb or closes it.", "A partly filled 5f shell has several states in r²SCAN, and a calculation can end in one that is up to 0.1 eV per atom above the lowest, with another gap and another ranking of the magnetic orders.", "The ground state's moments on neptunium are the spins alone, without the orbital moments that spin–orbit coupling brings. The real moments on neptunium, and their order, may be quite different, or they may vanish.", "r²SCAN can give a metal moments that are too large, or that the real one lacks, and can choose the wrong order."], "caution": "The crystal's structure or ground state is in some doubt; see the notes after the results.", "values": {"band_gap_eV": 0.62, "gap_type": "indirect, but nearly direct", "valence_top_at": "near k = (0, 0.57, 0.49)", "conduction_bottom_at": "zone-boundary point k = (0, 0, 0.5)", "least_direct_gap_eV": 0.64, "least_direct_gap_at": "near k = (0, 0.57, 0.49)", "band_gap_with_spin_orbit_eV": null}, "structure": {"cell": {"a": 7.455, "b": 5.038, "c": 7.943, "beta": 91.7}, "sites": [["Yb", "2a", 0, 0, 0], ["Np", "2b", 0, 0.9835, 0.5], ["P", "4c", 0.1069, 0.435, 0.7566], ["O", "4c", 0.0561, 0.2453, 0.2499], ["O", "4c", 0.0527, 0.7292, 0.7598], ["O", "4c", 0.2143, 0.3549, 0.9149], ["O", "4c", 0.2, 0.3759, 0.5878]], "relaxed_in": "r²SCAN", "starting_structure": "a calculated one from the Alexandria database"}, "ground_state": {"method": "r²SCAN", "program": "dft", "energy_above_hull_meV_per_atom": 26, "band_gap_eV": 0.0, "magnetic_order": "ferrimagnetic", "kind_of_order_is_decided_in_this_method": false}, "notes_on_the_results": {"notes": ["Both edges belong to the majority spin.", "The structure was relaxed as a metal's, since r²SCAN leaves it no gap.", "The remaining notes are on the crystal's structure and ground state.", "The crystal lies 26 meV per atom above another structure of this formula, one built by analogy with a form of CaNpP₂O₈, in space group P-1.", "The magnetic order is undecided, since the runs disagree on how the lowest states rank.", "The ground state's Fermi level lies less than 0.1 eV above a gap of about 0.3 eV, with 1 electron between them for every 12 atoms, and less than 0.1 eV below a gap of about 1.6 eV, with 1 hole between them for every 12 atoms. r²SCAN puts the filled 5f levels of neptunium too high and the empty ones too low, which can close a gap, and then makes its magnetic order unreliable. Such salts are usually insulators, so the real crystal may well have a gap.", "A further run with spin–orbit coupling ended with markedly other moments than the ground state's, which may or may not be the coupling's doing."]}, "run_times": {"this_property": ["HSE06 single point with band energies, 4 runs (12 atoms, 108 k-points, spin-polarised): from 14 min (bands at 3 k-points) to 37 min (bands at 15 k-points) on 16 vCPUs (Intel Xeon), summing to 99 min.", "PBEsol+U single point, 2 runs (12 atoms, 18 k-points, spin-polarised): 48 s to 2.2 min each on 4 vCPUs (Intel Xeon).", "PBEsol+U search for the lowest filling of the orbitals (12 atoms, 18 k-points, spin-polarised, light settings): 2.3 min on 4 vCPUs (Intel Xeon).", "PBEsol+U single point, with its SCF unconverged (12 atoms, 18 k-points, spin-polarised): 63 s on 4 vCPUs (Intel Xeon).", "HSE06 single point with band energies, with its SCF unconverged (12 atoms, 108 k-points, bands at 3 k-points, spin-polarised): 67 s on 16 vCPUs (Intel Xeon).", "Together these used 27 vCPU-hours."]}}